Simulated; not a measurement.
{"formula": "Sc2Fe3Si", "space_group": "P6_3/mmc", "property": "Bader charges", "method": {"name": "r²SCAN, with Bader's analysis of the density", "program": "our DFT code", "known_error": "In our tests on over 100 crystals, our DFT code's and VASP's mean charges of an element differed by 0.01 e in the median, and by about 0.3 e at most, in perchlorates, where our DFT code's match a calculation with all the electrons."}, "notes": ["A Bader charge is not an oxidation state: in a salt it's usually smaller, and in an alloy it also counts how the atoms share the space.", "Our own script averages the atoms' charges, and gives any maximum of the density on a bond between two like atoms of a non-metal or metalloid to those atoms.", "Electrons between the atoms, as in an electride, count as an atom's unless the density has a maximum there.", "The remaining notes are on the crystal's structure and ground state.", "r²SCAN can give a metal moments that are too large, or that the real one lacks, and can choose the wrong order."], "structure": {"cell": {"a": 4.994, "c": 8.052}, "sites": [["Sc", "4f", "1/3", "2/3", 0.0607], ["Fe", "6h", 0.8297, 0.6594, 0.25], ["Si", "2a", 0, 0, 0]], "relaxed_in": "r²SCAN", "starting_structure": "a calculated one from the Materials Project"}, "values": {"mean_charges_e": {"Sc": 1.46, "Fe": -0.62, "Si": -1.06}, "mean_basin_volumes_Å3": {"Sc": 10.9, "Fe": 15.6, "Si": 18.4}}, "ground_state": {"method": "r²SCAN", "program": "our DFT code", "energy_above_hull_meV_per_atom": 0, "magnetic_order": "antiferromagnetic"}, "run_times": {"this_property": ["Our DFT code, r²SCAN single point with Bader charges (12 atoms, 600 k-points, spin-polarised): 35 s on 16 vCPUs (Intel Xeon)."]}}